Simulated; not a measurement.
{"formula": "NaCrSnSe4", "space_group": "Pm", "property": "magnetic ordering temperature, exchange couplings and magnons", "method": {"name": "r²SCAN+rVV10 fit to collinear orders' energies, with a classical Monte Carlo", "program": "The DFT code and UppASD 6.0.2", "known_error": "On insulators in our tests, it came within a quarter of the measured ordering temperature for 8 of 17, and was mostly too high."}, "notes": ["The couplings are from the energies of collinear orders, with the relaxed crystal held. 16 runs were made, in cells of up to 28 atoms. The k-meshes have 30 to 60 points.", "The Curie–Weiss temperature is much rougher than an ordering temperature, and can have the wrong sign where couplings compete.", "A coupling's neighbours are the number of such pairs that an atom of its first site has, on average.", "With the same couplings, quantum spins S would have mean-field and Curie–Weiss temperatures (S + 1)/S times as large as these classical ones.", "For Cr, Mn, Fe and Ni, r²SCAN's couplings are about 1.2 to 2.2 times too strong (judging by Alaei et al., arXiv:2504.15764). Classical spins order too low, which partly hides that in the temperature.", "The values leave out spin–orbit coupling.", "The remaining notes are on the crystal's structure and ground state.", "Without a U, the gap in r²SCAN+rVV10 of a compound with moments on an open d shell can be several times too narrow.", "r²SCAN+rVV10 can choose the wrong magnetic order, or give one to a crystal that really has none."], "caution": "Some of these results are doubtful; see the notes after them.", "structure": {"cell": {"a": 6.49, "b": 3.783, "c": 7.525, "beta": 109.3}, "sites": [["Na", "1a", 0, 0, 0], ["Cr", "1a", 0.1416, 0, 0.5118], ["Sn", "1b", 0.6443, 0.5, 0.5034], ["Se", "1a", 0.5442, 0, 0.7172], ["Se", "1a", 0.7451, 0, 0.2921], ["Se", "1b", 0.0679, 0.5, 0.7137], ["Se", "1b", 0.2156, 0.5, 0.3094]], "relaxed_in": "r²SCAN+rVV10", "starting_structure": "a calculated one, made by putting other elements into a structure from the Materials Project or the Crystallography Open Database and relaxing it with the learned potential PET-OMat"}, "values": {"neel_temperature_K": 70, "mean_field_temperature_K": 169, "curie_weiss_temperature_K": 9.9, "model_keeps_the_order": true, "magnon_bandwidth_meV": 48, "fastest_magnon_speed_km_per_s": 13, "mean_spins_with_what_they_induce_μB": {"Cr": 3.0}, "chief_couplings": [{"pair": "Cr–Cr", "distance_Å": 3.78, "neighbours": 2, "spins": "parallel", "J_meV": 13.0}, {"pair": "Cr–Cr", "distance_Å": 6.49, "neighbours": 2, "spins": "opposed", "J_meV": -7.5}, {"pair": "Cr–Cr", "distance_Å": 7.51, "neighbours": 4, "spins": "opposed", "J_meV": -1.4}, {"pair": "Cr–Cr", "distance_Å": 7.57, "neighbours": 2, "spins": "parallel", "J_meV": -1.5}]}, "ground_state": {"method": "r²SCAN+rVV10", "program": "dft", "energy_above_hull_meV_per_atom": 8, "magnetic_order": "antiferromagnetic"}, "notes_on_the_results": {"notes": ["They are fitted to E = −Σ J e·e over pairs of unit vectors, so a positive J favours parallel spins. There are 5 couplings, out to 7.6 Å, which take in those of longer bonds. Of the couplings, 1 is too small to tell from none, and taken as none. The fit misses the energies by 0.24 meV per spin, where those energies span 41 meV per spin.", "All of one atom's couplings add up to: Cr +43.7 meV. In such a sum each counts as positive where it favours this order. In the model, parallel spins lie 21 meV per spin above this order, with the structure held.", "In the model this order is stable against every small turn, so no spiral, canting or other order lies lower.", "In one direction its order has next to no stiffness, since its layers or chains are hardly coupled or since couplings cancel, and a lone layer or chain of such spins never quite orders. So the Monte Carlo's figure is only an estimate: the temperature at which the order spreads across the finite sample that was simulated, or across one of its layers. Whether and where the real crystal orders would depend on its anisotropy and on quantum fluctuations, which are left out.", "The magnons are from linear spin-wave theory without anisotropy. The long waves' speed in the slowest direction couldn't be settled."]}, "run_times": {"this_property": ["r²SCAN+rVV10 single point, 16 runs (spin-polarised): from 9 s (14 atoms, 60 k-points) to 46 s (28 atoms, 30 k-points) on 16 vCPUs, summing to 5.8 min.", "UppASD, classical Heisenberg Monte Carlo temperature scan with the model's ground state and spin waves (2 spins and 10 couplings per cell, supercells of some thousands of spins): 30 s on 16 vCPUs (AMD EPYC).", "Together these used 1.7 vCPU-hours."]}}